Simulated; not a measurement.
{"formula": "K6Fe2O5", "space_group": "Cm", "property": "relaxed structure and formation energy", "method": {"name": "r²SCAN+U (U = 2.5 eV on Fe)", "program": "dft", "known_error": "On oxides and halides with a U in our tests, it missed measured formation enthalpies by 0.03 eV per atom and volumes by 1% on average. Its competing phases and elements may have used any of our builds. Put on one zero, their energies agreed within 0.13 meV per atom in nine of ten, but about one magnetic run in fifty ended in another state."}, "notes": ["The hull is built from a list of measured and predicted phases of these elements, in the same method. Most of those were relaxed by a learned potential and then loosely by DFT, which in a few left the potential's cell as it was.", "The energies of the metals with a U, and of O₂, F₂ and Cl₂, each have a shift that is fitted to measured formation enthalpies.", "A label such as K1 counts that element's sites, in the structure's order.", "The formation energy is relative to bcc K, Fe's fitted energy and O₂'s fitted energy.", "Its gap is called direct or indirect in the zone of the magnetic cell, which is twice as large as the crystal's primitive cell and folds its bands.", "In our tests on oxides, the gap in r²SCAN with a U missed measured ones by 0.5 eV on average, and was about as often too wide as too narrow.", "r²SCAN+U can choose the wrong magnetic order, or give one to a crystal that really has none."], "caution": "Some of these results are doubtful; see the notes after them.", "structure": {"cell": {"a": 6.878, "b": 11.4, "c": 6.635, "beta": 92.78}, "sites": [["K", "2a", 0, 0, 0], ["K", "2a", 0.2858, 0, 0.6591], ["K", "4b", 0.1375, 0.2903, 0.8235], ["K", "4b", 0.1408, 0.2587, 0.3307], ["Fe", "2a", 0.43, 0, 0.1606], ["Fe", "2a", 0.8309, 0, 0.5238], ["O", "2a", 0.5731, 0, 0.4115], ["O", "4b", 0.3378, 0.1401, 0.0484], ["O", "4b", 0.4466, 0.3593, 0.6016]], "relaxed_in": "r²SCAN+U (U = 2.5 eV on Fe)", "before_relaxation": {"source": "a calculated one from the Materials Project", "space_group": "Cm", "cell": {"a": 6.92, "b": 11.276, "c": 6.637, "beta": 94.11}, "sites": [["K", "2a", 0, 0, 0], ["K", "2a", 0.2817, 0, 0.6609], ["K", "4b", 0.1367, 0.2943, 0.822], ["K", "4b", 0.1396, 0.2567, 0.3301], ["Fe", "2a", 0.4331, 0, 0.1604], ["Fe", "2a", 0.8289, 0, 0.5205], ["O", "2a", 0.5655, 0, 0.421], ["O", "4b", 0.3402, 0.1399, 0.0481], ["O", "4b", 0.444, 0.3596, 0.6005]]}}, "values": {"formation_energy_eV_per_atom": -1.486, "energy_above_hull_meV_per_atom": 5, "band_gap_eV": 2.24, "gap_is_direct": true, "least_direct_gap_eV": 2.24, "density_g_per_cm3": 2.72, "volume_Å3_per_atom": 19.99, "magnetic_order": "antiferromagnetic", "kind_of_order_is_decided_in_this_method": true, "net_moment_μB_per_formula_unit": 0.0, "dimensions_of_bonding": 3, "is_polar": true, "nearest_neighbours_Å": {"Fe–O": 1.85, "K–O": 2.57}, "neighbours": {"K1": "4 O (2 at 2.82 and 2 at 3.10 Å), 1 K at 3.07 Å and 1 Fe at 3.09 Å [KO₄, all to one side, with angles of 62, 69, 82 and 117°]", "K2": "5 O (1 at 2.63, 2 at 2.84 and 2 at 3.04 Å) [distorted KO₅ square pyramid]", "K3": "4 O at 2.57 to 2.76 Å [KO₄, with angles of 95 to 146°]", "K4": "5 O at 2.66 to 2.97 Å", "Fe1 and Fe2": "3 O at 1.85 to 1.89 Å [FeO₃ trigonal plane]", "O1": "2 Fe at 1.89 Å (142° apart) and 3 K (1 at 2.63 and 2 at 2.84 Å)", "O2 and O3": "1 Fe at 1.85 to 1.86 Å and 6 K at 2.57 to 3.10 Å"}, "shortest_distances_of_other_pairs_Å": {"Fe–Fe": 3.57}, "lowest_mixture_of_other_formulas": [{"formula": "K9Fe2O7", "space_group": "P2_13", "share_of_atoms": 0.609, "formation_energy_eV_per_atom": -1.509, "structure_is_from": "the Materials Project"}, {"formula": "K17Fe5O16", "space_group": "Cm", "share_of_atoms": 0.351, "formation_energy_eV_per_atom": -1.629, "structure_is_from": "the Materials Project"}, {"formula": "Fe", "share_of_atoms": 0.04}], "energy_above_that_mixture_meV_per_atom": 5}, "notes_on_the_results": {"notes": ["DFT reaches this structure both by itself and after a learned potential has taken the relaxation's first steps. No distortion of lower symmetry was looked for, except any that an order of spins or orbitals brings, so the crystal may be unstable against one.", "Through its 3 O, each Fe shares a corner with 1 Fe (Fe–O–Fe 142°). That count leaves out K.", "Another structure of this formula, one built by analogy with a form of K₆Co₂O₅, in space group P4_2/mnm, lies 2 meV per atom above the crystal, which counts as a tie, and has nearly the same volume.", "The relaxed crystal is itself among the listed phases, one from the Materials Project, and the Materials Project or the COD lists a sample in its space group.", "The lowest calculated mixture of competing phases rests on the fitted energy of Fe, with which that metal's compounds are usually off by 0.1 eV for each of its atoms, and seldom by over 0.3. Alloys and other metal-rich compounds of Fe are left out in r²SCAN+U, and one of them might lower the mixture.", "Occupations of the d shells' natural orbitals, out of 1 for each spin, with U = 2.5 eV on Fe: Fe1, majority 1.00 × 2, 0.99 × 2, 0.95 and minority 0.80, 0.19, 0.18, 0.08, 0.07; Fe2, majority 1.00 × 2, 0.99 × 2, 0.95 and minority 0.80, 0.19, 0.18, 0.09, 0.07."]}, "run_times": {"relaxation_and_ground_state": ["r²SCAN+U single point, 10 runs (13 atoms): from 15 s (36 k-points, light settings) to 31 s (36 k-points, spin-polarised) on 4 vCPUs (AMD EPYC), summing to 4.0 min.", "r²SCAN+U single point, 15 runs (spin-polarised): from 11 s (26 atoms, 20 k-points, light settings) to 42 s (26 atoms, 72 k-points) on 16 vCPUs (AMD EPYC), summing to 5.0 min.", "r²SCAN+U search for the lowest filling of the orbitals (13 atoms, 12 k-points, spin-polarised, light settings): 31 s on 4 vCPUs (AMD EPYC).", "r²SCAN+U relaxation, 4 runs (spin-polarised): from 13 s (13 atoms, 3×3×3 k-mesh, 4 steps) to 26 s (26 atoms, 18 k-points, 5 steps) on 16 vCPUs (AMD EPYC), summing to 76 s.", "r²SCAN+U single point with band energies, 2 runs (26 atoms, 72 k-points, spin-polarised): 35 s (bands at 5 k-points) and 70 s (bands at 69 k-points) on 16 vCPUs (AMD EPYC).", "Together these used 2.5 vCPU-hours."]}}